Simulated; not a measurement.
{"formula": "Mn3(PO4)2", "space_group": "P2_1/c", "property": "vacancy", "of": {"defect": "O vacancy", "site": ["O", "4e", 0.1319, 0.7089, 0.1434], "charge": 0}, "method": {"name": "r²SCAN+U (U = 1.7 eV on Mn) supercell, relaxed in a fixed cell", "program": "dft", "known_error": ""}, "notes": ["It is in a ferrimagnetic supercell of 104 atoms that repeats every 11.2 Å.", "With a U, the energy of elemental O has a shift that is fitted to measured formation enthalpies.", "In the compound the chemical potential of O is at most its element's, and wherever it is lower, the vacancy costs less by as much.", "Only the neutral defect was calculated, though in a crystal with a gap a charged one may cost less.", "An element's sites are numbered in the order in which the structure lists them.", "The remaining notes are on the crystal's structure and ground state.", "In our tests on oxides of divalent Mn or Ni, the gap in r²SCAN with a U was mostly too narrow, by up to 1.8 eV.", "r²SCAN+U can choose the wrong magnetic order, or give one to a crystal that really has none."], "caution": "Some of these results are doubtful; see the notes after them.", "values": {"formation_energy_with_its_atom_put_in_its_element_eV": 4.84, "element_as": "O₂'s fitted energy", "change_of_net_moment_muB": 0.0}, "structure": {"cell": {"a": 5.254, "b": 6.685, "c": 9.979, "beta": 116.33}, "sites": [["Mn", "2a", 0, 0, 0], ["Mn", "4e", 0.2848, 0.1574, 0.3732], ["P", "4e", 0.3438, 0.6665, 0.3067], ["O", "4e", 0.1319, 0.7089, 0.1434], ["O", "4e", 0.2371, 0.0151, 0.8626], ["O", "4e", 0.3573, 0.1281, 0.1829], ["O", "4e", 0.3679, 0.6562, 0.9108]], "relaxed_in": "r²SCAN+U (U = 1.7 eV on Mn)", "starting_structure": "a measured one from the Crystallography Open Database"}, "ground_state": {"method": "r²SCAN+U", "program": "dft", "energy_above_hull_meV_per_atom": 0, "magnetic_order": "ferrimagnetic", "kind_of_order_is_decided_in_this_method": false}, "notes_on_the_results": {"notes": ["Of the sites that DFT relaxed, the cheapest is O1.", "Relaxing moves the nearest atom, P, by 0.09 Å inwards.", "The crystal's gap in r²SCAN+U is 3.54 eV, and the vacancy leaves 1.0 electrons in it, about 0.4 eV above the valence band.", "Taken as a simple anion's, the vacancy frees two electrons. A U can hold them on single atoms, so relaxations were started with them on chosen atoms, and with none chosen. In the lowest, no single atom with a U takes up much of them. Every start ended in that state. Other placements may be lower.", "A learned potential (PET-OMat) gave DFT its first guesses, and found no other low minimum by pushing the atoms around this vacancy. Also relaxed: O2, 0.14 eV higher (its largest move is P's 0.26 Å and its highest filled level lies about 0.5 eV above the valence band); O4, 0.20 eV higher (its largest move is P's 0.28 Å and its highest filled level lies about 0.4 eV above the valence band); O3, 0.22 eV higher (its largest move is P's 0.24 Å and its shortest new contact is Mn–P at 2.74 Å).", "The remaining notes are on the crystal's structure and ground state.", "The magnetic order is undecided, since the lowest states are too close to rank with confidence.", "The gap depends on the order: in r²SCAN+U and on the same k-points, another state, with opposed spins and no net moment, has a gap that is 0.24 eV wider."]}, "run_times": {"this_property": ["The learned potential PET-OMat, relaxations of a supercell with a vacancy (103 atoms, 4 defect positions): 2.8 min on 16 vCPUs (AMD EPYC).", "r²SCAN+U relaxation in a fixed cell, 12 runs (103 atoms, 9 k-points, spin-polarised): from 66 s (5 steps) to 7.2 min (7 steps) on 16 vCPUs, summing to 39 min.", "r²SCAN+U relaxation in a fixed cell (104 atoms, 9 k-points, spin-polarised, 5 steps): 8 s on one H100 GPU.", "r²SCAN+U single point, 2 runs (26 atoms, spin-polarised): 31 s (64 k-points) and 59 s (36 k-points) on 4 vCPUs.", "r²SCAN+U single point, 2 runs (103 atoms, 16 k-points, spin-polarised): 2.2 to 2.3 min each on 16 vCPUs.", "Together these used 12 vCPU-hours and 8 s of an H100.", "Its runs, timed or not, include those on the perfect crystal, but not any shared ones behind its element's energy."]}}